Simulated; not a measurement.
{"formula": "HfTe2", "space_group": "P-3m1", "property": "optical response and colour of a metal", "method": {"name": "r²SCAN+rVV10", "program": "dft", "known_error": "In our tests on 21 metals, its reflectance near 633 nm missed the measured one by 4 percentage points in the median, but by 19 to 28 in copper, TiN and AuAl₂, and in an earlier test by 38 in VN."}, "notes": ["The spectrum is that of independent particles, without local fields or spin–orbit coupling. The free electrons' damping isn't calculated, but taken as 0.1 eV. The transitions between bands are smeared by 0.1 eV, and their lifetimes, which would smooth peaks and dips, are left out.", "A reflectance is a flat surface's at normal incidence, and the colour is that of its mirror reflection in daylight. They and ε are means over polarisations. The film is free-standing and has that mean ε, and the sunlight is AM1.5G. The sphere is far smaller than the wavelength, and a value for a range is a mean over photon energy. The dip is the lowest clear local minimum from 390 to 750 nm, and its place is only rough.", "Local fields would change ε most for light polarised perpendicular to its layers."], "caution": "Some of these results are doubtful; see the notes after them.", "values": {"unscreened_plasma_energy_of_free_electrons_eV": null, "polarisation_of_plasmon_and_onset": "none, as they are those of the mean ε", "lowest_plasmon_eV": null, "interband_onset_eV": 0.86, "reflectance_percent": {"450 nm": 23, "550 nm": 46, "633 nm": 54, "650 nm": 54}, "permittivity_at_633_nm": {"ε1": -4.5, "ε2": 15}, "dip_in_reflectance": {"wavelength_nm": 430, "reflectance_percent": 22}, "interband_ε2": {"0.5 eV": 0.03, "0.75 eV": 0.07, "1 eV": 7.0, "1.25 eV": 16, "1.5 eV": 25, "2 eV": 13, "3 eV": 4.4, "5 eV": 8.6}, "plasmonic_quality_−ε1/ε2_at_633_nm": 0.29, "colour_CIELAB": {"L*": 73, "a*": 0, "b*": 27, "C*": 27}, "sunlight_absorbed_by_an_opaque_piece_percent": 57, "daylight_through_a_10_nm_film_percent": 48, "width_of_hyperbolic_range_eV": 0.0, "absorption_of_a_small_sphere_in_water_um2_per_um3": {"400 to 700 nm": 19, "700 to 1350 nm": 3.0}, "mean_interband_ε2_from_800_to_2500_nm": 9.5}, "structure": {"cell": {"a": 3.977, "c": 6.757}, "sites": [["Hf", "1a", 0, 0, 0], ["Te", "2d", "1/3", "2/3", 0.258]], "relaxed_in": "r²SCAN+rVV10", "starting_structure": "a calculated one from the Materials Project"}, "ground_state": {"method": "r²SCAN+rVV10", "program": "dft", "energy_above_hull_meV_per_atom": 0, "magnetic_order": "none"}, "notes_on_the_results": {"notes": ["In this method it is a semimetal, whose few free carriers depend on how the Fermi level is smeared. Their plasma energy comes out about 1.1 eV (1.4 across c and 0.5 along c), which is too rough to count as a value, and the plasmon gets none either.", "Up to 8 eV, the mean ε₂ of the transitions between bands has local peaks of 25 at 1.6 eV and 12 at 4.2 eV. It first reaches 1 at 0.86 eV.", "At 633 nm, by axis, ε is −11 + 20i across c and 7.6 + 6.5i along c. Depending on the polarisation, it reflects 66% across c and 30% along c, a contrast of 36 points.", "Between 0.5 and 5 eV, a small sphere of it in water absorbs with its most prominent peak at 2.47 eV, where its cross-section for each volume is 33 μm² per μm³ and ε is −1.6 + 5.2i for the polarisation that absorbs most. The sphere's plasmon needs ε₁ near −3.5 and a small ε₂.", "From 5.53 eV to 6.75 eV, ε₁ is negative for one polarisation and positive for another, and that is the widest of several such stretches. But to count as hyperbolic it has to be larger in size than ε₂ in both, and no such range is 0.05 eV wide. Within that stretch it comes nearest at 6.56 eV, where ε is −1.0 + 6.3i across c and 1.3 + 8.8i along c.", "The remaining notes are on the crystal's structure and ground state.", "Spin–orbit coupling takes the ground state's density of states at the Fermi level from 0.12 to 0.21 per eV per atom."]}, "run_times": {"this_property": ["r²SCAN+rVV10 single point with independent-particle optics (3 atoms, 847 k-points, 31 empty bands): 7.8 min on 4 vCPUs (AMD EPYC)."]}}